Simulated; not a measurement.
{"formula": "C9H14AgN5S3", "space_group": "P6_3/m", "property": "lattice thermal conductivity", "of": {"temperature_K": 600}, "method": {"name": "the phonons' Boltzmann equation with three-phonon, four-phonon and isotope scattering, and wave-like tunnelling between branches, on forces from r²SCAN+rVV10", "program": "The DFT code, phono3py 4.13 and FourPhonon 1.3, with our own scripts for the force constants", "known_error": "In our tests near 300 K, some in PBEsol, crystals that were too anharmonic for this method or had imaginary modes came out at 0.3 to 4 times the measured value."}, "notes": ["Wavevectors q are in the reciprocal axes of the conventional cell.", "The remaining notes are on the crystal's structure and ground state.", "r²SCAN+rVV10 puts Cu's and Ag's filled d levels too high, so such a compound's gap is typically 0.6 to 1.1 eV too narrow, and can close."], "caution": "Some of these results are doubtful; see the notes after them.", "structure": {"cell": {"a": 10.066, "c": 7.117}, "sites": [["Ag", "2b", 0, 0, 0], ["C", "6h", 0.1767, 0.3563, 0.25], ["C", "12i", 0.1761, 0.6236, 0.6425], ["N", "4f", "1/3", "2/3", 0.5752], ["N", "6h", 0.1549, 0.4607, 0.25], ["H", "4f", "1/3", "2/3", 0.0699], ["H", "12i", 0.0984, 0.5102, 0.5866], ["H", "12i", 0.148, 0.7066, 0.5847], ["S", "6h", 0.0027, 0.7903, 0.25]], "relaxed_in": "r²SCAN+rVV10", "starting_structure": "a measured one from the Crystallography Open Database"}, "values": {"conductivity_W_per_m_K": null}, "ground_state": {"method": "r²SCAN+rVV10", "program": "dft", "energy_above_hull_meV_per_atom": 196, "magnetic_order": "none"}, "notes_on_the_results": {"notes": ["The conductivity isn't settled, since at 600 K the calculated widths of its phonons are on average 40.8% of their frequencies, counting none as over 100%, and we trust this perturbation theory only up to 8%. Without four-phonon scattering, whose calculated rates are unsure once they are so high, the mean width would be 10.0%. The fitted force constants give no imaginary phonon.", "Much of the heat would pass by tunnelling between modes, which this method overestimates in a crystal of weakly bound layers, chains or molecules. The solution itself came to 2.17 W/(m K), as a mean over directions. That and the figures below may be far off, and count as no values. In our tests, crystals that were too anharmonic mostly came out at 0.4 to 0.9 times their measured conductivities, but CuI at 4 times. The force constants were fitted to the forces in 24 randomly displaced supercells, with Born charges found by perturbation theory with r²SCAN.", "By direction, the solution came to 2.70 W/(m K) in the plane of a and b, and 1.13 along c. The lowest isn't settled, since much of it is tunnelling between modes, which this method overestimates across weakly bound layers or chains. The middle principal value, 2.70, may be too high, since 99% of it is tunnelling between modes, which this method overestimates across weakly bound chains or molecules.", "The heat capacity is 2.64 MJ/(m³ K). In displacements as large as classical thermal motion's, the cubic forces are 20% of the harmonic ones. The strongest bonds set that figure, which says little of a loosely held atom. Over all the modes, most of which carry little heat, the phonons' widths are on average 40.8% of their frequencies, and would be 10.0% without four-phonon scattering. Four-phonon collisions make 45% of the scattering of those that carry the heat.", "Half of the heat is carried by phonons below 52 cm⁻¹, and nine tenths below 996, in a spectrum that reaches 3283 and whose widest gap runs from 2113 to 3098. Half is carried by free paths of over 0.35 nm, in modes that hold 2.0% of the heat capacity. Half is carried by phonons that are faster than 1.3 km/s, and half by those that live longer than 0.32 ps. These medians follow whichever modes still carry the heat, so more scattering can raise them.", "By frequency, in steps of 200 cm⁻¹ from zero, the shares of the heat are 85, 1, 2, 1, 2, 0 and 7%, with 2% above 1400. By branch, counted from the lowest at each wavevector, the first 6 carry 19, 20, 2, 0, 2 and 4%, and the other 186 together 53%.", "These are the 8 modes with the largest shares of the heat on this mesh of 45 wavevectors, each with its number of equivalent wavevectors, its frequency, speed and lifetime, and their joint share: branch 2 at q = (0, 0, 1/5), ×2, 19 cm⁻¹, 2.0 km/s, 2.2 ps, 9.4%; branch 1 at q = (0, 0, 1/5), ×2, 19 cm⁻¹, 2.0 km/s, 2.2 ps, 9.4%; branch 2 at q = (1/3, 0, 1/5), ×12, 32 cm⁻¹, 0.98 km/s, 0.75 ps, 5.1%; branch 2 at q = (1/3, 0, 0), ×6, 25 cm⁻¹, 1.9 km/s, 0.27 ps, 4.2%; branch 6 at q = (1/3, 0, 1/5), ×12, 51 cm⁻¹, 1.6 km/s, 0.32 ps, 3.8%; branch 1 at q = (1/3, 0, 0), ×6, 25 cm⁻¹, 1.6 km/s, 0.34 ps, 3.7%; branch 1 at q = (1/3, 0, 1/5), ×12, 30 cm⁻¹, 1.5 km/s, 0.23 ps, 3.5%; branch 7 at q = (1/3, 0, 1/5), ×12, 53 cm⁻¹, 1.3 km/s, 0.34 ps, 3.0%. The modes nearest Γ also stand for the longer waves that the mesh misses, so their shares, and those of the lowest frequencies, depend on the mesh. The four-phonon rates are sampled at random, so the lifetime and share of a mode that is scattered mostly that way can be far off.", "It would be 4% higher without four-phonon scattering, the same with one isotope of each element, and the same by relaxation times. Tunnelling between modes gives 98% of it, or 2.1 W/(m K), which is left out of the shares of the heat above. In grains of 100 nm, whose walls scatter every phonon, it is 2.17 W/(m K), or 100% as much. That includes 2.1 W/(m K) of tunnelling, which was calculated again with the walls' scattering added to the modes' widths. Of the heat in those grains, tunnelling aside, half is carried below 52 cm⁻¹ and nine tenths below 996, and the lowest three branches carry 40%. Tunnelling isn't calculated again for the mean values without four-phonon scattering and with one isotope of each element, but is held at 2.1 W/(m K).", "By the fitted force constants, the lowest optical mode at Γ is 35 cm⁻¹, moving the atoms mostly perpendicular to c, with 94% of its kinetic energy on Ag; and the lowest mode of the waves that double the cell, at M, is 31 cm⁻¹, moving the atoms mostly along c, with 61% of its kinetic energy on Ag and 31% on S. Under 40 cm⁻¹ the fit can be off by tens of cm⁻¹, and can hide a weak instability. A mode can be low because its atoms are heavy, so these shares needn't show which atom is held most loosely.", "At 600 K its phonons are strongly damped. Heat then also shifts their frequencies, which is left out, and can change the value by a third or more. The widths and the four-phonon share may be too high, and the conductivity too low, since the crystal has stiff bonds, with phonons up to 3283 cm⁻¹, and where such bonds swing, as in a molecular ion, this method can overstate four-phonon scattering. Hydrogen's zero-point motion is large, and its effect on the force constants is left out. In our test, r²SCAN gave LiH 1.5 times its measured conductivity, and NaH 3 times a pressed pellet's.", "A separate calculation of its harmonic spectrum, by frozen waves, found no imaginary mode at its own wavevectors."]}, "run_times": {"this_property": ["Drawing of randomly displaced supercells: 5 s on 4 vCPUs (Intel Xeon).", "r²SCAN+rVV10 single point, 28 runs: from 8 s (192 atoms, 2 k-points) to 39 s (320 atoms, 2 k-points) on 16 vCPUs, summing to 9.3 min.", "r²SCAN DFPT permittivity and Born charges with their ground state (64 atoms, 36 k-points, further k-points of its own for the field's response): 30 s on 16 vCPUs (AMD EPYC).", "phono3py and FourPhonon, phonon Boltzmann transport with three-phonon scattering and randomly sampled four-phonon processes, after a fit of force constants to given forces (64 atoms, 45 three-phonon q-points): 8.3 min on 16 vCPUs (Intel Xeon).", "Together these used 4.8 vCPU-hours."]}}